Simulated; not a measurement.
{"formula": "ScAlCl6", "space_group": "C2", "property": "spin–orbit splittings at the band edges", "method": {"name": "r²SCAN with spin–orbit coupling", "program": "dft", "known_error": "In our tests on 11 semiconductors with no atom heavier than tellurium, r²SCAN's split-off energies were typically 5% under the measured ones (in Carrier and Wei, arXiv:cond-mat/0403409), while its gaps are usually too narrow, and its spin splittings have had only one test against measurement (Sakano et al., arXiv:1205.3005)."}, "notes": ["The bands, and so the gap, were made self-consistent with spin–orbit coupling, with no atom moved.", "Coordinates of k are in the reciprocal axes of the conventional cell.", "The remaining notes are on the crystal's structure and ground state.", "The gap of a halide in r²SCAN+rVV10 is typically 25 to 35% too narrow, by our tests."], "values": {"r²SCAN_gap_without_the_coupling_eV": 4.14, "r²SCAN_gap_with_the_coupling_eV": 4.13, "valence_top_at": "zone-boundary point k = (0, 1, 0)", "conduction_bottom_at": "near k = (0.67, 0, −0.5)", "valence_spin_splitting_meV": 0, "valence_spin_splitting_coefficient_α_eV_Å": "under 0.05", "conduction_spin_splitting_meV": 7}, "structure": {"cell": {"a": 6.158, "b": 10.659, "c": 6.173, "beta": 109.11}, "sites": [["Sc", "2a", 0, 0, 0], ["Al", "2a", 0, 0.3327, 0], ["Cl", "4c", 0.2193, 0.1758, 0.2354], ["Cl", "4c", 0.2323, 0.3389, 0.7695], ["Cl", "4c", 0.2396, 0.4837, 0.2331]], "relaxed_in": "r²SCAN+rVV10", "starting_structure": "a calculated one from the Open Quantum Materials Database"}, "ground_state": {"method": "r²SCAN+rVV10", "program": "dft", "energy_above_hull_meV_per_atom": 12, "magnetic_order": "none"}, "notes_on_the_results": {"notes": ["Without the coupling, neither edge is a threefold level that lies clear of the other bands, so no split-off energy is given.", "Spins at the valence edge: the band's two branches lie within 1 meV of each other. Near the zone-boundary point k = (0, 1, 0) they have no splitting that is linear in k, or one with a coefficient under 0.05 eV Å. The fit gives about 0.018, which is too small to be resolved here.", "Spins at the conduction edge: the band's two branches lie 6.6 meV apart. The edge is a valley away from the k-points at which time reversal makes them meet, so it has no linear coefficient."]}, "run_times": {"this_property": ["r²SCAN single point, 2 runs (8 atoms): 7 s (60 k-points) and 16 s (6×6×6 k-mesh) on 4 vCPUs (Intel Xeon).", "r²SCAN single point with band energies, 2 runs (8 atoms, 60 k-points): 15 s (bands at 38 k-points) and 17 s (bands at 85 k-points) on 4 vCPUs (Intel Xeon).", "r²SCAN+SOC single point with band energies (8 atoms, 60 k-points, with a search for the band edges over many further k-points): 22 s on 16 vCPUs (AMD EPYC).", "Together these used 9.5 vCPU-minutes."]}}